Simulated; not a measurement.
{"formula": "Na2CaP2O7", "space_group": "P-1", "property": "surface energy and band edges", "of": {"face": "(0 1 0)", "termination": "half a plane of O, with O at 0.34 Å beneath it as cut"}, "method": {"name": "r²SCAN on a slab", "program": "dft"}, "notes": ["The cut leaves half of one plane on each side, and a face that ends in a whole plane can have very different values.", "The cut breaks 16.8 Na–O (2.42 to 2.94 Å) and 8.4 Ca–O (2.38 to 2.43 Å) bonds per nm², for the two new faces together.", "The slab is bare and stoichiometric. A learned potential (PET-OMat) chose its cut and starting positions, from which r²SCAN relaxed it.", "The remaining notes are on the crystal's structure and ground state.", "The gap in r²SCAN is typically 20 to 30% too narrow, by our tests."], "caution": "Some of these results are doubtful; see the notes after them.", "structure": {"cell": {"a": 5.393, "b": 7.084, "c": 8.847, "alpha": 68.86, "beta": 89.38, "gamma": 89.13}, "sites": [["Na", "2i", 0.2366, 0.3695, 0.0524], ["Na", "2i", 0.27, 0.2948, 0.4844], ["Ca", "2i", 0.2339, 0.7499, 0.2172], ["P", "2i", 0.2474, 0.6179, 0.6727], ["P", "2i", 0.2914, 0.9286, 0.8102], ["O", "2i", 0.0113, 0.4473, 0.2618], ["O", "2i", 0.1592, 0.1323, 0.7488], ["O", "2i", 0.1656, 0.7695, 0.9535], ["O", "2i", 0.2722, 0.8531, 0.6563], ["O", "2i", 0.2825, 0.6294, 0.4989], ["O", "2i", 0.4329, 0.0546, 0.1639], ["O", "2i", 0.4554, 0.5021, 0.7845]], "relaxed_in": "r²SCAN", "starting_structure": "a measured one from the Crystallography Open Database", "slab": {"atoms": 48, "thickness_A": 13.2, "surface_cell": {"a": 5.39, "b": 8.85, "gamma": 90.6}}}, "values": {"surface_energy_J_per_m2": null, "ionisation_energy_eV": null, "electron_affinity_eV": null}, "ground_state": {"method": "r²SCAN", "program": "dft", "energy_above_hull_meV_per_atom": 1, "magnetic_order": "none"}, "notes_on_the_results": {"notes": ["More than 3.5 Å below the face, neighbouring atoms move 0.5 Å against each other as the slab relaxes, so it may no longer be a piece of this crystal. So its figures are unreliable, and none is given as a value."], "on_the_method": {"known_error": "None applies, since it gives no value."}}, "run_times": {"this_property": ["The learned potential PET-OMat, first guess at the structure, which DFT may not use (24 atoms): 13 s on 4 vCPUs (AMD EPYC).", "The learned potential PET-OMat, screening and relaxations of candidate slabs, 4 runs (at most 128 atoms): from 3.4 min (1 face) to 20 min (16 faces) on 16 vCPUs (Intel Xeon), summing to 34 min.", "r²SCAN relaxation in a fixed cell, 6 runs (cell with vacuum): from 28 s (48 atoms, 9 k-points, 5 steps) to 51 s (72 atoms, 6 k-points, 10 steps) on 16 vCPUs (Intel Xeon), summing to 3.8 min.", "r²SCAN single point, 10 runs: from 6 s (24 atoms, 48 k-points) to 45 s (72 atoms, 12 k-points, cell with vacuum) on 16 vCPUs, summing to 3.6 min.", "r²SCAN single point (24 atoms, 36 k-points): 21 s on 4 vCPUs (Intel Xeon).", "r²SCAN single point with band energies, 2 runs (72 atoms, 12 k-points, cell with vacuum): 65 s (bands at 22 k-points) and 2.4 min (bands at 29 k-points) on 16 vCPUs (Intel Xeon).", "r²SCAN single point with band energies, 2 runs (24 atoms, bands at 1 k-point): 11 s (18 k-points) and 12 s (24 k-points) on 4 vCPUs (Intel Xeon).", "HSE06 single point with band energies (24 atoms, 18 k-points, bands at 3 k-points): 19 s on 16 vCPUs (Intel Xeon).", "HSE06 single point, 2 runs (48 atoms, 6 k-points, cell with vacuum): 89 to 91 s each on 16 vCPUs (Intel Xeon).", "Together these used 13 vCPU-hours.", "These runs were for 4 cuts of its faces together."]}}